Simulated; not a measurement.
{"formula": "KAlP", "space_group": "C2/m", "property": "Bader charges", "method": {"name": "r²SCAN, with Bader's analysis of the density", "program": "our DFT code", "known_error": "In our tests on over 100 crystals, our DFT code's and VASP's mean charges of an element differed by 0.01 e in the median, and by about 0.3 e at most, in perchlorates, where our DFT code's match a calculation with all the electrons."}, "notes": ["A Bader charge is not an oxidation state: in a salt it's usually smaller, and in an alloy it also counts how the atoms share the space.", "Our own script averages the atoms' charges, and gives any maximum of the density on a bond between two like atoms of a non-metal or metalloid to those atoms."], "values": {"mean_charges_e": {"K": 0.76, "Al": 1.41, "P": -2.17}, "mean_basin_volumes_Å3": {"K": 20.7, "Al": 13.8, "P": 37.4}}, "structure": {"cell": {"a": 10.508, "b": 3.911, "c": 8.041, "beta": 119.48}, "sites": [["K", "4i", 0.0685, 0, 0.3628], ["Al", "4i", 0.3511, 0, 0.9562], ["P", "4i", 0.2909, 0, 0.2161]], "relaxed_in": "r²SCAN", "starting_structure": "a calculated one from the Alexandria database"}, "ground_state": {"method": "r²SCAN", "program": "our DFT code", "energy_above_hull_meV_per_atom": 38, "magnetic_order": "none"}, "notes_on_the_results": {"notes": ["The remaining notes are on the crystal's structure and ground state.", "At its size, the gap in r²SCAN is typically 20 to 40% too narrow, by our tests, and can be under half the real one."]}, "run_times": {"this_property": ["Our DFT code, r²SCAN single point with Bader charges (6 atoms, 288 k-points): 5 s on 4 vCPUs (AMD EPYC)."]}}